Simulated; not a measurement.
{"formula": "C20H8F6O6", "space_group": "P-1", "property": "spin–orbit splittings at the band edges", "method": {"name": "r²SCAN with spin–orbit coupling", "program": "dft", "known_error": "In our tests on 11 semiconductors with no atom heavier than tellurium, r²SCAN's split-off energies were typically 5% under the measured ones (in Carrier and Wei, arXiv:cond-mat/0403409), while its gaps are usually too narrow, and its spin splittings have had only one test against measurement (Sakano et al., arXiv:1205.3005)."}, "notes": ["The bands, and so the gap, were made self-consistent with spin–orbit coupling, with no atom moved.", "The crystal has an inversion, which with time reversal keeps every level twofold, so no band's spins are split.", "Coordinates of k are in the reciprocal axes of the conventional cell.", "The remaining notes are on the crystal's structure and ground state.", "In a crystal of molecules, the gap in r²SCAN+rVV10 was typically 35 to 45% narrower than by G₀W₀ in our tests."], "structure": {"cell": {"a": 5.034, "b": 7.099, "c": 13.093, "alpha": 96.38, "beta": 97.75, "gamma": 109.96}, "sites": [["C", "2i", 0.0211, 0.3015, 0.3674], ["C", "2i", 0.0264, 0.1017, 0.6788], ["C", "2i", 0.1215, 0.0645, 0.9882], ["C", "2i", 0.1635, 0.0495, 0.2807], ["C", "2i", 0.173, 0.843, 0.59], ["C", "2i", 0.191, 0.2519, 0.3019], ["C", "2i", 0.1925, 0.0423, 0.6157], ["C", "2i", 0.273, 0.4734, 0.1831], ["C", "2i", 0.3392, 0.1795, 0.9666], ["C", "2i", 0.403, 0.6819, 0.0587], ["H", "2i", 0.0489, 0.259, 0.6984], ["H", "2i", 0.3036, 0.8016, 0.5392], ["H", "2i", 0.261, 0.7599, 0.0806], ["H", "2i", 0.2826, 0.561, -0.0076], ["O", "2i", 0.0212, 0.4391, 0.1553], ["O", "2i", 0.3883, 0.3955, 0.2602], ["O", "2i", 0.4908, 0.5933, 0.1462], ["F", "2i", 0.0482, 0.4964, 0.3892], ["F", "2i", 0.3272, 1.001, 0.2178], ["F", "2i", 0.3855, 0.1869, 0.5775]], "relaxed_in": "r²SCAN+rVV10", "starting_structure": "a measured one from the Crystallography Open Database"}, "values": {"r²SCAN_gap_without_the_coupling_eV": 3.77, "r²SCAN_gap_with_the_coupling_eV": 3.77, "valence_top_at": "zone-boundary point k = (−0.5, 0.5, 0.5)", "conduction_bottom_at": "zone-boundary point k = (0, 0.5, 0)", "valence_spin_splitting_meV": 0, "valence_spin_splitting_coefficient_α_eV_Å": 0, "conduction_spin_splitting_meV": 0, "conduction_spin_splitting_coefficient_α_eV_Å": 0}, "ground_state": {"method": "r²SCAN+rVV10", "program": "dft", "energy_above_hull_meV_per_atom": 408, "magnetic_order": "none"}, "notes_on_the_results": {"notes": ["Without the coupling, neither edge is a threefold level that lies clear of the other bands, so no split-off energy is given.", "The remaining notes are on the crystal's structure and ground state.", "Its volume ends 6% smaller than in the measured structure from which it began. The calculation leaves out thermal and zero-point expansion."]}, "run_times": {"this_property": ["r²SCAN single point, 2 runs (40 atoms): 4 s (24 k-points) and 24 s (112 k-points) on 16 vCPUs.", "r²SCAN single point with band energies, 3 runs (40 atoms, 24 k-points): from 10 s (bands at 76 k-points) to 19 s (bands at 30 k-points) on 16 vCPUs, summing to 40 s.", "r²SCAN+SOC single point with band energies (40 atoms, 24 k-points, with a search for the band edges over many further k-points): 29 s on 16 vCPUs (Intel Xeon).", "Together these used 26 vCPU-minutes."]}}